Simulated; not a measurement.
{"formula": "ThRh2Si2", "space_group": "I4/mmm", "property": "phonon spectrum", "method": {"name": "harmonic phonons by finite displacements in r²SCAN", "program": "The DFT code for the forces and phonopy 4.13 for the interpolation, with our own scripts for the force constants and sums", "known_error": "In our tests on crystals that r²SCAN makes metals without moments, the entropy at 298 K was typically 2% from the measured one and at worst 13% too low (13 crystals), the highest optical frequency at Γ, without any longitudinal shift, typically 4% and at worst 14% (14), and the zone's boundary wasn't tested."}, "notes": ["The force constants are from frozen waves at 10 distinct wavevectors, on a superlattice that is at least 11 Å across.", "The electrons are smeared by 0.15 eV, which weakens any anomaly that comes from the Fermi surface.", "The sums over the modes are given whether or not the crystal survives to each temperature, and leave out anharmonicity, thermal expansion and the electrons' part.", "The k-points can move a metal's low modes far: in our tests a denser mesh raised one by half in one metal, and made a large imaginary one real in another.", "An instability that the Fermi surface causes between the calculated wavevectors could be missed, as could a weak one to a uniform strain.", "The Debye temperature is that of a Debye spectrum with the same mean frequency, and can lie far from the usual one, which rests on the sound waves.", "The dispersion's lines are in the reciprocal axes of the conventional cell, and run from Γ up to the wave that doubles the primitive cell. A point with * is interpolated, which is least sure for the lowest branches, and can make a real mode imaginary.", "Wavevectors q are in the reciprocal axes of the conventional cell.", "The vibrations are calculated without spin–orbit coupling, which can shift them with such heavy atoms."], "values": {"has_imaginary_modes": false, "highest_frequency_cm-1": 399, "optical_frequencies_at_gamma_cm-1": [114, 114, 129, 147, 204, 204, 288, 317, 317, 333, 333, 399], "frequencies_at_zone_boundary_cm-1": {"q = (0, 0, 1)": [79, 79, 95, 97, 97, 143, 162, 204, 204, 317, 319, 319, 325, 325, 334], "q = (1/2, 0, 1/2)": [84, 101, 102, 127, 136, 153, 158, 180, 183, 290, 316, 322, 327, 335, 355], "q = (1/2, 1/2, 0)": [91, 91, 93, 122, 141, 152, 156, 174, 206, 295, 320, 334, 336, 351, 364]}, "dispersion_cm-1": {"(ζ, 0, 0)": {"ζ = 0": [0, 0, 0, 114, 114, 129, 147, 204, 204, 288, 317, 317, 333, 333, 399], "ζ = 1/4*": [65, 68, 91, 120, 123, 133, 142, 190, 198, 287, 320, 323, 331, 340, 372], "ζ = 1/2": [85, 100, 100, 130, 136, 153, 159, 177, 185, 288, 316, 321, 328, 339, 349], "ζ = 3/4*": [83, 86, 93, 121, 131, 138, 158, 187, 203, 300, 323, 323, 323, 330, 339], "ζ = 1": [79, 79, 95, 97, 97, 143, 162, 204, 204, 317, 319, 319, 325, 325, 334]}, "(ζ, ζ, 0)": {"ζ = 0": [0, 0, 0, 114, 114, 129, 147, 204, 204, 288, 317, 317, 333, 333, 399], "ζ = 1/8*": [40, 47, 76, 116, 124, 125, 144, 198, 200, 288, 318, 322, 334, 336, 385], "ζ = 1/4": [73, 83, 105, 119, 123, 137, 162, 181, 189, 288, 321, 329, 336, 345, 363], "ζ = 3/8*": [90, 92, 99, 124, 131, 144, 164, 179, 195, 292, 321, 331, 336, 355, 358], "ζ = 1/2": [91, 91, 93, 122, 141, 152, 156, 174, 206, 295, 320, 334, 336, 351, 364]}, "(0, 0, ζ)": {"ζ = 0": [0, 0, 0, 114, 114, 129, 147, 204, 204, 288, 317, 317, 333, 333, 399], "ζ = 1/4*": [28, 28, 43, 112, 112, 127, 148, 203, 203, 288, 317, 317, 333, 333, 393], "ζ = 1/2": [53, 53, 79, 107, 107, 127, 153, 202, 202, 291, 317, 317, 331, 331, 375], "ζ = 3/4*": [71, 71, 94, 101, 101, 136, 159, 203, 203, 302, 318, 318, 327, 327, 352], "ζ = 1": [79, 79, 95, 97, 97, 143, 162, 204, 204, 317, 319, 319, 325, 325, 334]}}, "density_of_states": {"bin_width_cm-1": 20, "percent_of_modes": [0, 0, 1, 3, 13, 6, 13, 8, 7, 7, 2, 0, 0, 0, 6, 2, 22, 8, 1, 0]}, "mean_frequency_cm-1": 211, "mean_frequency_by_element_cm-1": {"Th": 96, "Rh": 167, "Si": 312}, "debye_temperature_of_the_mean_frequency_K": 404, "widest_gap_cm-1": 81, "branch_groups": [{"branches": 9, "range_cm-1": [0, 206], "kinetic_energy_percent": {"Rh": 61, "Th": 33}}, {"branches": 6, "range_cm-1": [287, 399], "kinetic_energy_percent": {"Si": 90}}], "zero_point_energy_meV_per_atom": 39.2, "vibrational_free_energy_meV_per_atom": {"50 K": 39, "100 K": 36, "200 K": 20, "298 K": -5, "600 K": -125, "1000 K": -342}, "vibrational_entropy_J_per_K_mol_atoms": {"50 K": 2.4, "100 K": 8.8, "200 K": 20.5, "298 K": 29.1, "600 K": 45.6, "1000 K": 58.2}, "isochoric_heat_capacity_J_per_K_mol_atoms": {"50 K": 5.6, "100 K": 13.1, "200 K": 20.2, "298 K": 22.6, "600 K": 24.3, "1000 K": 24.7}, "isochoric_specific_heat_at_298_K_J_per_g_K": 0.228, "mean_on_site_force_constant_N_per_m": {"Th": 138, "Rh": 188, "Si": 166}, "rms_displacement_along_one_axis_at_298_K_Å": {"Th": 0.064, "Rh": 0.061, "Si": 0.066}, "rms_displacement_along_one_axis_at_0_K_Å": {"Th": 0.028, "Rh": 0.033, "Si": 0.046}, "rms_displacement_by_axis_at_298_K_Å": {"Th": {"c": 0.067, "perpendicular to c": 0.063}, "Rh": {"c": 0.068, "perpendicular to c": 0.058}, "Si": {"c": 0.067, "perpendicular to c": 0.066}}}, "structure": {"cell": {"a": 4.107, "c": 10.109}, "sites": [["Th", "2a", 0, 0, 0], ["Rh", "4d", 0, 0.5, 0.25], ["Si", "4e", 0, 0, 0.3779]], "relaxed_in": "r²SCAN", "starting_structure": "a calculated one from the Materials Project"}, "ground_state": {"method": "r²SCAN", "program": "dft", "energy_above_hull_meV_per_atom": 0, "magnetic_order": "none"}, "notes_on_the_results": {"notes": ["The zone's boundary is listed only where a wave doubles the cell. The softest mode there has 98% of its kinetic energy on Th, and moves the atoms mostly perpendicular to c. Th moves furthest."]}, "run_times": {"this_property": ["r²SCAN single point (5 atoms, 1,152 k-points): 12 s on 4 vCPUs (Intel Xeon).", "r²SCAN single point, 35 runs: from 18 s (5 atoms, 1,152 k-points) to 2.3 min (20 atoms, 288 k-points) on 16 vCPUs, summing to 35 min.", "phonopy, phonon spectrum and thermal properties from given force constants (5 atoms): 1 s on 4 vCPUs (AMD EPYC).", "phonopy, phonon density of states from given force constants (5 atoms): 1 s on 4 vCPUs (AMD EPYC).", "phonopy, phonon dispersion from given force constants (5 atoms): 1 s on 4 vCPUs (AMD EPYC).", "Together these used 9.3 vCPU-hours."]}}